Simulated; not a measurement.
{"formula": "AcCu2GaS4", "space_group": "I222", "property": "band gap", "method": {"name": "HSE06, without phonons or spin–orbit coupling, but for the values that name the coupling", "program": "dft", "known_error": "In our tests on 80 compounds of Cu or Ag, HSE06 missed the measured gap by 0.35 eV on average, and was usually too narrow."}, "notes": ["The change that spin–orbit coupling makes to the gap is from HSE06 made self-consistent with it.", "Coordinates of k are in the reciprocal axes of the conventional cell."], "values": {"band_gap_eV": 1.61, "gap_type": "indirect, but nearly direct", "valence_top_at": "zone-boundary point k = (0, 0, 1)", "conduction_bottom_at": "Γ", "least_direct_gap_eV": 1.63, "least_direct_gap_at": "zone-boundary point k = (0, 0, 1)", "band_gap_with_spin_orbit_eV": 1.61, "least_direct_gap_with_spin_orbit_eV": 1.64}, "structure": {"cell": {"a": 6.336, "b": 6.911, "c": 7.666}, "sites": [["Cu", "4i", 0, 0, 0.1756], ["Ga", "2b", 0.5, 0, 0], ["Ac", "2d", 0, 0.5, 0], ["S", "8k", 0.2144, 0.316, 0.6721]], "relaxed_in": "r²SCAN", "starting_structure": "a calculated one from the Alexandria database"}, "ground_state": {"method": "r²SCAN", "program": "dft", "energy_above_hull_meV_per_atom": 53, "band_gap_eV": 0.87, "band_gap_with_spin_orbit_eV": 0.87, "magnetic_order": "none"}, "run_times": {"this_property": ["HSE06 single point with band energies, 2 runs (8 atoms, bands at 1 k-point): 12 s (3×3×3 k-mesh) and 16 s (108 k-points) on 16 vCPUs.", "HSE06+SOC single point with band energies (8 atoms, 3×3×3 k-mesh, bands at 1 k-point): 2.8 min on 32 vCPUs (Intel Xeon).", "Together these used 98 vCPU-minutes."]}}